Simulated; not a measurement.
{"formula": "Cs3AuSe2", "space_group": "R-3c", "property": "Mössbauer parameters", "of": {"nucleus": "197Au"}, "method": {"name": "r²SCAN+rVV10", "program": "dft", "known_error": "Those of linear gold(I) were 11 to 38% too small, and those of square-planar gold(III) up to 1.9 mm/s off, most of all where the measured one is near zero."}, "notes": ["Spin–orbit coupling is left out, which can move the gradients at and beside Au. In our tests it moved some heavy elements' by next to nothing, and Bi's in Bi₂Se₃ by over half.", "The line was fitted to shifts from −1.47 to +2.45 mm/s, so one outside that range may be further off.", "The remaining notes are on the crystal's structure and ground state.", "The gap in r²SCAN+rVV10 is typically 20 to 30% too narrow, by our tests.", "With spin–orbit coupling a gap in r²SCAN+rVV10 is usually too narrow, so it needn't be nearer the real one than the gap without."], "structure": {"cell": {"a": 9.743, "c": 18.889}, "sites": [["Cs", "18e", 0.2891, 0, 0.25], ["Au", "6b", 0, 0, 0], ["Se", "12c", 0, 0, 0.1287]], "relaxed_in": "r²SCAN+rVV10", "starting_structure": "a calculated one, made by putting other elements into a structure from the Materials Project or the Crystallography Open Database and relaxing it with the learned potential PET-OMat"}, "values": {"sites": {"Au": {"isomer_shift_mm_per_s": null, "quadrupole_splitting_mm_per_s": -5.71, "Vzz_1e21_V_per_m2": -53.8, "asymmetry": 0, "Vzz_axis": "along c (towards a neighbouring Se)"}}}, "ground_state": {"method": "r²SCAN+rVV10", "program": "dft", "energy_above_hull_meV_per_atom": 0, "magnetic_order": "none"}, "notes_on_the_results": {"notes": ["The parameters are for atoms at rest. Velocities are for the γ ray of 77.3 keV. The splitting has the sign of eQVzz, for the ground level's tabulated quadrupole moment Q of +547 mb (Stone, IAEA, INDC(NDS)-0833, 2021).", "At Au the isomer shift comes out as +3.57 mm/s.", "By Löwdin's projections in the DFT code, Au's d orbitals hold 9.67 electrons, and dxy + dx²−y² − (dxz + dyz)/2 − dz² is +0.22, with z along the axis of Vzz. These counts move charge from anions to cations, so they compare only between sites with like neighbours, and to about 0.03 electron. A positive imbalance makes Vzz more positive, but uneven p orbitals, which aren't counted, often outweigh it.", "The isomer shift is against a source in Pt, from the density at the nucleus by a straight line that is fitted to the measured shifts of 12 sites. It misses those by nearly a fifth of their range, so the shift isn't given as a value."]}, "run_times": {"this_property": ["r²SCAN+rVV10 single point with electric field gradients (12 atoms, 80 k-points): 24 s on 4 vCPUs (Intel Xeon).", "r²SCAN+rVV10 single point (12 atoms, 80 k-points): 59 s on 4 vCPUs (Intel Xeon).", "Together these used 5.5 vCPU-minutes."]}}